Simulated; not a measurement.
{"formula": "AlH4", "space_group": "P-31m", "property": "electric field gradients and quadrupole couplings", "method": {"name": "r²SCAN+rVV10", "program": "dft", "known_error": "In our tests on 74 crystals, 83 quadrupole couplings of various elements lay typically 10% from the measured ones, and within 25% four times in five, though small ones can be far off."}, "notes": ["The gradients are for atoms at rest. Vzz is the tensor's principal value of largest size. A coupling is the size of eQVzz/h, for the isotope's tabulated quadrupole moment Q (Stone, IAEA, INDC(NDS)-0833, 2021). A site's number counts its element's sites in the structure's order.", "Our tests had no ²H.", "The remaining notes are on the crystal's structure and ground state.", "The gap in r²SCAN+rVV10 is typically 20 to 30% too narrow, by our tests."], "caution": "Some of these results are doubtful; see the notes after them.", "structure": {"cell": {"a": 4.506, "c": 6.713}, "sites": [["Al", "2c", "1/3", "2/3", 0], ["H", "2e", 0, 0, 0.4445], ["H", "6k", 0.358, 0, 0.1425]], "relaxed_in": "r²SCAN+rVV10", "starting_structure": "a calculated one from the Alexandria database"}, "values": {"sites": {"Al": {"Vzz_1e21_V_per_m2": 0.42, "asymmetry": 0.0, "Vzz_axis": "along c", "isotope": "27Al", "quadrupole_coupling_size_MHz": 1.48, "highest_NQR_line_MHz": 0.443}, "H1": {"Vzz_1e21_V_per_m2": 3.24, "asymmetry": 0.0, "isotope": "2H", "quadrupole_coupling_size_MHz": 0.224, "highest_NQR_line_MHz": 0.168}, "H2": {"Vzz_1e21_V_per_m2": -0.64, "asymmetry": 0.88, "isotope": "2H", "quadrupole_coupling_size_MHz": 0.044, "highest_NQR_line_MHz": 0.043}}}, "ground_state": {"method": "r²SCAN+rVV10", "program": "dft", "energy_above_hull_meV_per_atom": 47, "magnetic_order": "none"}, "notes_on_the_results": {"notes": ["By Löwdin's projections, Al's p orbital along the axis of Vzz holds 0.56 electrons, and the two across it 0.58 each on average. These counts move charge from anions to cations, so they compare only between sites with like neighbours, and to about 0.03 electron. In our tests an imbalance of under 0.2 electron followed the gradient poorly.", "Where the asymmetry is near 1, Vzz's sign and axis say little.", "The remaining notes are on the crystal's structure and ground state.", "The crystal's relaxation began in space group C2/m with 10 atoms in the primitive cell, and ended within 0.03 Å of the higher symmetry of space group P-31m."]}, "run_times": {"this_property": ["r²SCAN+rVV10 single point with electric field gradients (10 atoms, 320 k-points): 9 s on 4 vCPUs (Intel Xeon).", "r²SCAN+rVV10 single point (10 atoms, 320 k-points): 15 s on 4 vCPUs (Intel Xeon).", "Together these used 96 vCPU-seconds."]}}